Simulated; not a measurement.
{"formula": "Y6MoO12", "space_group": "R-3", "property": "band gap under pressure", "method": {"name": "r²SCAN, from cells of slightly less and more volume with the shape and atoms relaxed, at 0 K", "program": "dft", "known_error": "In our tests of r²SCAN on nine mostly stiff crystals without moments, the gap's dE/d ln V was on average 1.0 eV from the measured one and its dE/dP 7 meV per GPa, though a soft crystal's error per GPa can be many times that."}, "notes": ["The remaining notes are on the crystal's structure and ground state.", "The gap in r²SCAN is typically 20 to 30% too narrow, by our tests."], "values": {"gap_slope_with_pressure_meV_per_GPa": -12.2, "gap_slope_with_log_volume_eV": 1.9, "least_direct_gap_slope_with_log_volume_eV": 2.0, "hydrostatic_bulk_modulus_GPa": 155}, "structure": {"cell": {"a": 9.75, "c": 9.326}, "sites": [["Y", "18f", 0.0424, 0.2551, 0.6439], ["Mo", "3a", 0, 0, 0], ["O", "18f", 0.032, 0.2235, 0.4003], ["O", "18f", 0.0382, 0.1828, 0.888]], "relaxed_in": "r²SCAN", "starting_structure": "a calculated one from the Materials Cloud three-dimensional crystals database, as copied in the data set Massive Atomic Diversity"}, "ground_state": {"method": "r²SCAN", "program": "dft", "energy_above_hull_meV_per_atom": 0, "band_gap_eV": 2.63, "magnetic_order": "none"}, "notes_on_the_results": {"notes": ["With 2% less and more volume (steps of 0.02 in ln V), and the shape and atoms relaxed, the pressure changes by +3.25 and −2.96 GPa, which is a bulk modulus of 155 GPa. Each 1% of volume changes a by 0.33% and c by 0.33%.", "The r²SCAN gap changes by −35 meV when squeezed and by +41 meV when stretched, so dE/d ln V is 1.90 eV and dE/dP is −12.2 meV per GPa.", "The least direct gap changes by −37 meV when squeezed and by +43 meV when stretched, so its dE/d ln V is 2.00 eV and its dE/dP is −12.9 meV per GPa."]}, "run_times": {"this_property": ["r²SCAN relaxation in a fixed cell, 5 runs (19 atoms, 160 k-points): from 11 s to 37 s (both of those: 3 steps) on 16 vCPUs, summing to 2.0 min.", "r²SCAN single point with band energies, 3 runs (19 atoms, 54 k-points, bands at 42 k-points): 4 to 9 s each on 16 vCPUs (AMD EPYC), summing to 17 s.", "Together these used 36 vCPU-minutes."]}}